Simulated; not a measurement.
{"conductor": "Rh (fcc)", "boundary": "Σ51 (117)[1-10] symmetric tilt boundary", "disorientation_deg": 22.8, "series": ["The resistance of grain boundaries in Rh (fcc): symmetric tilt about [1-10]", "The resistance of the Σ51 (117)[1-10] symmetric tilt boundary in cubic conductors"], "method": "Landauer transmission at zero bias between two semi-infinite perfect crystals, from plane-wave PAW DFT in our DFT code, in r²SCAN, PBEsol and LAK (the meta-GGA of Lebeda, Aschebrock and Kümmel), all on one structure. The junction's potential comes from a slab of 91 atoms, with about 15 Å or more of each crystal, k-points that span 38 Å or more, a Gaussian smearing of 0.1 eV and no search for lower electronic states. The program then solved that slab again with Fermi–Dirac occupations at 300 K, on k-points that it chose for an error of 1% in the resistance (345 inequivalent ones in r²SCAN, where the table of runs counts the first run's). Each crystal's potential comes from a bulk run of its own. The plane waves fade out smoothly around 450 eV in r²SCAN, 360 eV in PBEsol and 570 eV in LAK. The conductance per area, G, is averaged over the electrons' energies at 300 K, with the atoms at rest, and is summed over 332 inequivalent k-points in r²SCAN, which the program refined. With G₁ and G₂ the perfect crystals' ballistic conductances, the specific resistance is 1/G − (1/G₁ + 1/G₂)/2, a formula that takes the arriving electrons' directions to be randomised. 1 fΩ m² is 10⁻¹⁵ Ω m².", "structure_found_by": "The clean boundary is flat, ordered and at 0 K. 1,471 trials on interatomic potentials, ranked by the learned potential PET-MAD, proposed its forms. r²SCAN relaxed the best in a periodic bicrystal, whose boundaries are about 12 Å apart, and this is the lowest that ended soundly, or the simplest that ties with it. It was then set between two perfect crystals at r²SCAN's lattice, which were held at the offset of that bicrystal's grains, and r²SCAN relaxed the 19 Å between them again, in a slab with about 7 Å or more of each.", "tests": "On 15 ordered grain boundaries in 11 conductors, 25 Å of each crystal in the slab changed the resistance by at most 0.5%. Relaxing a region about 10 Å thicker around each of those boundaries changed its resistance by at most 2%. As a second code, SIESTA with TBtrans repeated 200 of our smaller ordered boundaries in PBEsol, on the same structures and by the same formula. Of those, 95 had a guest, and 183 were drawn at random. It gave no result on 2 more. Our DFT code's whole resistance differed from SIESTA's by a median 1.3%, and by at most 20%.", "lab_check": "This method missed its lab check. As a share of what measured polycrystals show for each boundary crossed, which is itself uncertain by up to twofold, the median resistance of clean coincidence boundaries was about 90% in Al, 20% in Cu and 20% in Ni. Against less certain measurements it was about 50% in Au and 80% in Mo. Aluminium's coherent twin resisted 9 times as much as in its one measurement, in each of two programs. Earlier studies by this method missed too, as real boundaries in bulk metals resisted more than the calculated ones.", "results": {"r²SCAN": {"specific_resistance_fOhm_m2": 0.401, "conductance_per_fOhm_m2": 1.216, "perfect_crystal's_ballistic_conductance_per_fOhm_m2": 2.37, "percent_of_channels_reflected": 48.7, "program's_estimate_of_the_k_sum's_error_in_the_conductance_percent": 1.0}, "PBEsol": {"specific_resistance_fOhm_m2": 0.407, "conductance_per_fOhm_m2": 1.204, "perfect_crystal's_ballistic_conductance_per_fOhm_m2": 2.36, "percent_of_channels_reflected": 49.0, "program's_estimate_of_the_k_sum's_error_in_the_conductance_percent": 0.8}, "LAK": {"specific_resistance_fOhm_m2": 0.391, "conductance_per_fOhm_m2": 1.238, "perfect_crystal's_ballistic_conductance_per_fOhm_m2": 2.4, "percent_of_channels_reflected": 48.4, "program's_estimate_of_the_k_sum's_error_in_the_conductance_percent": 0.9}}, "range_across_methods_as_percent_of_their_mean": 3.9, "resistivity_that_one_such_boundary_across_a_line_every_10_nm_would_add_uOhm_cm": {"r²SCAN": 4.01, "PBEsol": 4.07, "LAK": 3.91}, "copper_calculated_likewise": {"boundary": "Σ51 (117)[1-10] symmetric tilt boundary", "specific_resistance_fOhm_m2": {"r²SCAN": 0.123, "PBEsol": 0.124, "LAK": 0.127}, "this_boundary's_over_that": {"r²SCAN": 3.3, "PBEsol": 3.3, "LAK": 3.1}}, "the_boundary": {"about": "In r²SCAN, for the clean boundary in the periodic bicrystal. A bond joins atoms within 3.24 Å. An atom is disturbed if its neighbours lie, as a root mean square, over a tenth of the shortest bond from their places in either grain.", "lattice_constants_A": [3.801, 3.801, 3.801], "energy_J_m2": 1.437, "excess_volume_A3_per_A2": 0.22, "repeat's_area_A2": 25.8, "the_boundary's_plane_is": "no mirror or glide plane", "disturbed_atoms_per_nm2": 38.8, "net_bonds_missing_per_nm2": 19.4, "shortest_distances_A": {"bicrystal": {"Rh–Rh": 2.49}, "bulk": {"Rh–Rh": 2.69}}}, "its_electrons": {"method": "r²SCAN", "percent_reflected_at_0.15_eV_below_the_Fermi_level_at_it_and_0.15_eV_above": [49, 49, 49], "least_and_most_Bader_charge_e": {"between_the_crystals": {"Rh": [-0.02, 0.03]}, "in_the_lower_crystal": {"Rh": 0.0}}}, "structure": {"repeat_in_the_plane_A": [[2.6874, 0.0, 0.0], [1.3437, 9.5961, 0.0]], "lower_crystal": {"fills_the_heights_below_A": 3.232, "vectors_A": [[-2.6874, 0.0, 0.0], [1.3437, -9.5961, 0.0], [0.0, 2.6342, 0.5322]], "atoms_A": [["Rh", 1.344, 2.984, 6.159]]}, "atoms_between_A": [["Rh", 1.344, 9.002, 3.493], ["Rh", 2.687, 2.043, 4.035], ["Rh", 2.687, 4.683, 4.553], ["Rh", 2.687, 7.321, 5.108], ["Rh", 1.344, 0.336, 5.611], ["Rh", 1.344, 2.997, 6.151], ["Rh", 1.344, 5.621, 6.695], ["Rh", 1.344, 8.25, 7.264], ["Rh", 2.687, 1.273, 7.702], ["Rh", 2.687, 3.952, 8.292], ["Rh", 2.687, 6.516, 8.815], ["Rh", 2.687, 9.312, 9.451], ["Rh", 1.344, 2.243, 9.731], ["Rh", 1.344, 4.823, 10.592], ["Rh", 1.344, 7.519, 10.788], ["Rh", 2.687, 2.692, 11.849], ["Rh", 2.687, 0.083, 12.032], ["Rh", 2.687, 6.349, 12.565], ["Rh", 1.344, 4.256, 13.428], ["Rh", 1.344, 1.521, 13.812], ["Rh", 2.687, 8.459, 14.147], ["Rh", 2.687, 5.892, 15.032], ["Rh", 2.687, 3.206, 15.464], ["Rh", 2.687, 0.561, 15.903], ["Rh", 1.344, 7.607, 16.465], ["Rh", 1.344, 4.911, 17.065], ["Rh", 1.344, 2.257, 17.554], ["Rh", 2.687, 9.262, 18.084], ["Rh", 2.687, 6.635, 18.607], ["Rh", 2.687, 3.97, 19.159], ["Rh", 2.687, 1.346, 19.699], ["Rh", 1.344, 8.311, 20.214], ["Rh", 1.344, 5.676, 20.742], ["Rh", 1.344, 3.037, 21.285], ["Rh", 1.344, 0.402, 21.815]], "upper_crystal": {"fills_the_heights_above_A": 22.081, "vectors_A": [[2.6874, 0.0, 0.0], [-1.3437, 9.5961, 0.0], [0.0, -2.6342, 0.5322]], "atoms_A": [["Rh", 2.687, 6.612, 18.621]]}}, "run_times": ["r²SCAN relaxation between two leads, in our DFT code (61 atoms): 14 s on one H200.", "r²SCAN transmission in our DFT code (91 atoms): 266 s on one H200.", "PBEsol transmission in our DFT code (91 atoms): 206 s on one H200.", "LAK transmission in our DFT code (91 atoms): 350 s on one H200."]}